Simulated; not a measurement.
{"formula": "Cr(SO4)F", "space_group": "P-1", "property": "Bader charges", "method": {"name": "r²SCAN+U (U = 1 eV on Cr), with Bader's analysis of the density", "program": "our DFT code", "known_error": "In our tests on over 100 crystals, our DFT code's and VASP's mean charges of an element differed by 0.01 e in the median, and by about 0.3 e at most, in perchlorates, where our DFT code's match a calculation with all the electrons."}, "notes": ["A Bader charge is not an oxidation state: in a salt it's usually smaller, and in an alloy it also counts how the atoms share the space.", "Our own script averages the atoms' charges, and gives any maximum of the density on a bond between two like atoms of a non-metal or metalloid to those atoms.", "The remaining notes are on the crystal's structure and ground state.", "In our tests on oxides, the gap in r²SCAN with a U missed measured ones by 0.5 eV on average, and was about as often too wide as too narrow.", "r²SCAN+U can choose the wrong magnetic order, or give one to a crystal that really has none."], "values": {"mean_charges_e": {"Cr": 2.05, "S": 4.13, "O": -1.37, "F": -0.7}, "mean_basin_volumes_Å3": {"Cr": 7.6, "S": 3.3, "O": 14.4, "F": 13.2}}, "structure": {"cell": {"a": 5.146, "b": 5.081, "c": 7.279, "alpha": 67.93, "beta": 68.33, "gamma": 83.43}, "sites": [["Cr", "1a", 0, 0, 0], ["Cr", "1g", 0, 0.5, 0.5], ["S", "2i", 0.3577, 0.0674, 0.2627], ["O", "2i", 0.2383, 0.1972, 0.4252], ["O", "2i", 0.2131, 0.1684, 0.1079], ["O", "2i", 0.3445, 0.8452, 0.8451], ["O", "2i", 0.3344, 0.7544, 0.3667], ["F", "2i", 0.0598, 0.3523, 0.7643]], "relaxed_in": "r²SCAN+U (U = 1 eV on Cr)", "starting_structure": "a calculated one from the Open Quantum Materials Database"}, "ground_state": {"method": "r²SCAN+U", "program": "our DFT code", "energy_above_hull_meV_per_atom": 0, "magnetic_order": "antiferromagnetic"}, "run_times": {"this_property": ["Our DFT code, r²SCAN+U single point with Bader charges (28 atoms, 140 k-points, spin-polarised): 75 s on 16 vCPUs (AMD EPYC)."]}}